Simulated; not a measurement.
{"formula": "Be3Mn4Ge3O12S", "space_group": "P-43n", "property": "phonon spectrum", "method": {"name": "harmonic phonons by finite displacements in r²SCAN+U", "program": "The DFT code for the forces and phonopy 4.13 for the interpolation, with our own scripts for the force constants and sums", "known_error": "In our tests of r²SCAN on magnetic insulators, mostly with a U, the highest optical frequency at Γ, without any longitudinal shift, was typically 1% from the measured one and at worst 35% (17 crystals), and the entropy, which lacks the spins' part, up to 22% too low (4)."}, "notes": ["The force constants are from frozen waves at 6 distinct wavevectors, on a superlattice that is at least 16 Å across.", "Its magnetic state has less symmetry than its space group, as has any distortion that comes with it, which can split modes, and where it makes two kinds of one named point, the softer is listed.", "The LO–TO splitting is from Born charges and ε∞ found by perturbation theory with PBEsol+U, on the crystal as relaxed in PBEsol+U, with a U of 3.9 eV on Mn, so the longitudinal modes and the highest frequency are less sure than the rest.", "The sums over the modes are given whether or not the crystal survives to each temperature, and leave out anharmonicity, thermal expansion and the spins' part.", "An instability between the calculated wavevectors could be missed, as could a weak one to a uniform strain.", "The Debye temperature is that of a Debye spectrum with the same mean frequency, and can lie far from the usual one, which rests on the sound waves.", "The dispersion's lines are in the reciprocal axes of the conventional cell, and run from Γ up to the wave that doubles the primitive cell. A point with * is interpolated, which is least sure for the lowest branches, and can make a real mode imaginary. At ζ = 0 the longitudinal modes have their shift for that direction. The moments make some equivalent directions unlike. Each line is only one of those, and its indices don't say which. Only the lowest and the highest modes are listed, and … stands for the rest.", "The remaining notes are on the crystal's structure and ground state.", "In our tests on oxides, the gap in r²SCAN with a U missed measured ones by 0.5 eV on average, and was about as often too wide as too narrow.", "r²SCAN+U can choose the wrong magnetic order, or give one to a crystal that really has none."], "values": {"has_imaginary_modes": false, "highest_frequency_cm-1": 882, "optical_frequencies_at_gamma_cm-1": [86, 86, 87, 100, 100, 102, 106, 106, 107, 124, 124, 126, 130, 130, 131, 131, 132, 146, 146, 146, 152, 152, 153, 159, 178, 178, 181, 181, 181, 197, 200, 200, 201, 213, 213, 213, 216, 216, 218, 234, 234, 235, 242, 242, 243, 258, 258, 260, 270, 270, 271, 274, 274, 277, 277, 282, 287, 296, 296, 296, 299, 299, 302, 304, 304, 305, 340, 340, 340, 431, 431, 431, 449, 449, 449, 458, 458, 458, 475, 475, 475, 520, 520, 520, 520, 520, 559, 559, 559, 564, 586, 586, 587, 640, 640, 663, 663, 663, 695, 695, 695, 718, 718, 718, 718, 735, 735, 735, 735, 735, 735, 752, 767, 767, 767, 771, 771, 771, 774, 774, 774, 779, 779, 779, 806, 814, 814, 827, 827, 827, 862, 862, 879, 879, 879], "frequencies_at_zone_boundary_cm-1": {"X": [64, 64, 67, 67, 97, 97, 97, 97, 102, 102, 104, 104, 121, 121, 126, 126, 128, 128, 139, 139, 144, 144, 152, 152, 154, 154, 159, 159, 170, 170, 182, 182, 190, 190, 201, 201, 211, 211, 212, 212, 223, 223, 228, 228, 248, 248, 250, 250, 254, 254, 262, 262, 272, 272, 279, 279, 282, 282, 288, 288, 295, 295, 296, 296, 299, 299, 308, 308, 323, 323, 342, 342, 427, 427, 451, 451, 452, 452, 457, 457, 469, 469, 474, 474, 518, 518, 521, 521, 544, 544, 561, 561, 575, 575, 586, 586, 641, 641, 665, 665, 677, 677, 687, 687, 715, 715, 725, 725, 736, 736, 737, 737, 740, 740, 766, 766, 767, 767, 770, 770, 776, 776, 777, 777, 779, 779, 810, 810, 820, 820, 829, 829, 860, 860, 876, 876, 878, 878], "M": [66, 66, 71, 73, 81, 90, 90, 91, 105, 111, 111, 111, 114, 114, 115, 127, 135, 135, 141, 148, 148, 153, 154, 159, 159, 162, 165, 167, 168, 168, 171, 174, 179, 180, 180, 186, 207, 208, 208, 220, 233, 234, 234, 241, 241, 252, 254, 254, 256, 258, 261, 261, 268, 268, 268, 274, 281, 287, 289, 289, 291, 291, 293, 293, 299, 303, 306, 312, 326, 326, 335, 344, 427, 444, 444, 445, 451, 453, 453, 458, 458, 469, 469, 474, 511, 530, 530, 532, 541, 543, 562, 567, 572, 572, 578, 584, 642, 645, 658, 658, 674, 689, 689, 703, 703, 708, 719, 719, 720, 725, 745, 745, 748, 748, 756, 758, 761, 768, 771, 771, 777, 777, 781, 781, 789, 789, 808, 814, 822, 824, 824, 827, 854, 856, 870, 874, 882, 882], "R": [85, 85, 86, 86, 87, 87, 88, 88, 88, 88, 96, 96, 96, 96, 97, 97, 151, 151, 151, 151, 152, 152, 160, 160, 161, 161, 174, 174, 174, 174, 175, 175, 179, 179, 204, 204, 204, 204, 204, 204, 219, 219, 252, 252, 252, 252, 252, 252, 253, 253, 264, 264, 265, 265, 274, 274, 275, 275, 278, 278, 290, 290, 290, 290, 292, 292, 331, 331, 331, 331, 332, 332, 447, 447, 447, 447, 447, 447, 455, 455, 455, 455, 461, 461, 536, 536, 536, 536, 536, 536, 571, 571, 571, 571, 571, 571, 657, 657, 657, 657, 658, 658, 716, 716, 716, 716, 716, 716, 718, 718, 719, 719, 759, 759, 760, 760, 760, 760, 760, 760, 778, 778, 778, 778, 818, 818, 818, 818, 818, 818, 818, 818, 867, 867, 867, 867, 867, 867]}, "dispersion_cm-1": {"(ζ, 0, 0)": {"ζ = 0": [0, 0, 0, 86, 86, 87, 100, 100, 102, 106, 107, 108, 124, 125, 126, 130, 130, 131, 131, 132, "…", 827, 827, 862, 862, 864, 879, 879, 879], "ζ = 1/4*": [35, 35, 62, 85, 85, 89, 98, 99, 102, 102, 103, 105, 121, 123, 123, "…", 862, 872, 877, 878, 880], "ζ = 1/2": [64, 65, 67, 67, 97, 97, 97, 98, 102, 103, 104, 104, 121, 122, 125, 125, 128, "…", 829, 860, 860, 876, 876, 878, 878]}, "(ζ, ζ, 0)": {"ζ = 0": [0, 0, 0, 86, 86, 87, 100, 100, 102, 106, 107, 108, 124, 125, 126, 130, 130, 131, 131, 132, "…", 827, 827, 862, 862, 864, 879, 879, 879], "ζ = 1/4*": [41, 48, 74, 88, 88, 91, 95, 99, 99, 102, 105, 105, 115, 120, 121, "…", 866, 866, 876, 878, 881], "ζ = 1/2": [66, 66, 71, 73, 81, 90, 90, 91, 105, 111, 111, 111, 114, 114, 115, 127, 135, 135, 141, 148, 148, "…", 854, 856, 870, 874, 882, 882]}, "(ζ, ζ, ζ)": {"ζ = 0": [0, 0, 0, 86, 86, 87, 100, 100, 102, 106, 107, 108, 124, 125, 126, 130, 130, 131, 131, 132, "…", 827, 827, 862, 862, 864, 879, 879, 879], "ζ = 1/4*": [52, 52, 78, 78, 94, 94, 95, 98, 99, 100, 102, 111, 116, 118, 118, "…", 863, 863, 866, 874, 874, 881], "ζ = 1/2": [85, 85, 86, 86, 87, 87, 88, 88, 88, 88, 96, 96, 96, 96, 97, 97, 151, 151, 151, 151, 152, 152, 160, 160, 161, 161, 174, 174, 174, 174, "…", 778, 778, 778, 778, 817, 817, 818, 818, 818, 818, 818, 818, 867, 867, 867, 867, 867, 867]}}, "density_of_states": {"bin_width_cm-1": 50, "percent_of_modes": [0, 6, 10, 10, 7, 13, 5, 0, 3, 6, 4, 5, 1, 4, 7, 9, 4, 4]}, "mean_frequency_cm-1": 425, "mean_frequency_by_element_cm-1": {"Be": 660, "Mn": 192, "Ge": 304, "O": 490, "S": 240}, "debye_temperature_of_the_mean_frequency_K": 815, "widest_gap_cm-1": 83, "branch_groups": [{"branches": 72, "range_cm-1": [0, 344], "kinetic_energy_percent": {"O": 39, "Mn": 31, "Ge": 19}}, {"branches": 12, "range_cm-1": [427, 483], "kinetic_energy_percent": {"O": 69, "Be": 16}}, {"branches": 12, "range_cm-1": [511, 587], "kinetic_energy_percent": {"O": 86}}, {"branches": 36, "range_cm-1": [640, 829], "kinetic_energy_percent": {"O": 59, "Be": 33}}, {"branches": 6, "range_cm-1": [854, 882], "kinetic_energy_percent": {"O": 63, "Be": 35}}], "zero_point_energy_meV_per_atom": 79.0, "vibrational_free_energy_meV_per_atom": {"50 K": 79, "100 K": 78, "200 K": 69, "298 K": 55, "600 K": -24, "1000 K": -182}, "vibrational_entropy_J_per_K_mol_atoms": {"50 K": 1.1, "100 K": 4.3, "200 K": 11.4, "298 K": 17.5, "600 K": 31.6, "1000 K": 43.5}, "isochoric_heat_capacity_J_per_K_mol_atoms": {"50 K": 2.6, "100 K": 7.2, "200 K": 13.4, "298 K": 17.4, "600 K": 22.4, "1000 K": 23.9}, "isochoric_specific_heat_at_298_K_J_per_g_K": 0.58, "mean_on_site_force_constant_N_per_m": {"Be": 247, "Mn": 154, "Ge": 615, "O": 284, "S": 120}, "rms_displacement_along_one_axis_at_298_K_Å": {"Be": 0.082, "Mn": 0.088, "Ge": 0.071, "O": 0.091, "S": 0.092}, "rms_displacement_along_one_axis_at_0_K_Å": {"Be": 0.059, "Mn": 0.045, "Ge": 0.036, "O": 0.057, "S": 0.052}}, "structure": {"cell": {"a": 8.458}, "sites": [["Be", "6c", 0.25, 0.5, 0], ["Mn", "8e", 0.1676, 0.1676, 0.1676], ["Ge", "6d", 0.25, 0, 0.5], ["O", "24i", 0.0916, 0.3545, 0.6346], ["S", "2a", 0, 0, 0]], "relaxed_in": "r²SCAN+U (U = 1.7 eV on Mn)", "starting_structure": "a calculated one from the Materials Project"}, "ground_state": {"method": "r²SCAN+U", "program": "dft", "energy_above_hull_meV_per_atom": 0, "magnetic_order": "antiferromagnetic"}, "notes_on_the_results": {"notes": ["The optical frequencies at Γ are without the shift of the longitudinal modes, which takes none above the highest.", "The zone's boundary is listed only where a wave doubles the cell. The softest mode there has 38% of its kinetic energy on Mn, 30% on Ge and 24% on O, and moves the atoms mostly across the wavevector.", "The forces are those of its calculated antiferromagnetic order at 0 K."]}, "run_times": {"this_property": ["r²SCAN+U single point, 164 runs (spin-polarised): from 39 s (46 atoms, 32 k-points) to 2.4 min (92 atoms, 16 k-points) on 16 vCPUs, summing to 4.2 h.", "PBEsol+U single point, 2 runs (46 atoms, spin-polarised): 15 s (3×3×3 k-mesh) and 41 s (5×5×5 k-mesh) on 16 vCPUs (AMD EPYC).", "PBEsol+U relaxation (46 atoms, 3×3×3 k-mesh, spin-polarised, 6 steps): 42 s on 16 vCPUs (AMD EPYC).", "PBEsol+U single point with band energies, 2 runs (46 atoms, 5×5×5 k-mesh, spin-polarised): 76 s (bands at 37 k-points) and 1.7 min (bands at 59 k-points) on 16 vCPUs (AMD EPYC).", "PBEsol+U DFPT permittivity and Born charges with their ground state (46 atoms, 36 k-points, further k-points of its own for the field's response, spin-polarised): 2.1 min on 16 vCPUs (AMD EPYC).", "phonopy, phonon spectrum and thermal properties from given force constants (46 atoms): 9 s on 4 vCPUs (AMD EPYC).", "phonopy, phonon density of states from given force constants (46 atoms): 3 s on 4 vCPUs (AMD EPYC).", "phonopy, phonon dispersion from given force constants (46 atoms): 3 s on 4 vCPUs (AMD EPYC).", "Together these used 69 vCPU-hours."]}}